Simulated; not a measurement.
{"formula": "Li2Mg2(SO4)3", "space_group": "Pbcn", "property": "point defect", "of": {"defect": "N on O's site", "site": ["O", "8d", 0.1819, 0.1671, 0.7432]}, "method": {"name": "HSE06 supercell at one k-point, with the atoms held where r²SCAN left them after a search in PBEsol, and corrected for its size", "program": "VASP 6.6.1, with our DFT code for the band gap and the permittivities, and pydefect 0.10.1 for the correction"}, "notes": ["Each charge's spin was chosen at a k-point that splits degenerate levels, and in PBEsol unless another came close there, so a higher one may be the true one. Only the nearest neighbours are listed, so longer bonds may be left out.", "The remaining notes are on the crystal's structure and ground state.", "The gap in r²SCAN is typically 20 to 30% too narrow, by our tests."], "caution": "Some of these results are doubtful; see the notes after them.", "values": {"host_band_gap_eV": 7.77, "stable_charges": [1, 0, -1], "transition_levels": [{"charges": "+1/0", "above_valence_band_eV": 0.92, "below_conduction_band_eV": 6.85}, {"charges": "0/-1", "above_valence_band_eV": 3.03, "below_conduction_band_eV": 4.74}]}, "structure": {"cell": {"a": 12.143, "b": 8.56, "c": 8.707}, "sites": [["Li", "8d", 0.1808, 0.2146, 0.2233], ["Mg", "8d", 0.1106, 0.2542, 0.5417], ["S", "4c", 0, 0.4528, 0.25], ["S", "8d", 0.1484, 0.1049, 0.8953], ["O", "8d", 0.0353, 0.1483, 0.9305], ["O", "8d", 0.0629, 0.4535, 0.6412], ["O", "8d", 0.0786, 0.3491, 0.332], ["O", "8d", 0.16, 0.0672, 0.3925], ["O", "8d", 0.1819, 0.1671, 0.7432], ["O", "8d", 0.2226, 0.1697, 0.015]], "relaxed_in": "r²SCAN", "starting_structure": "a measured one from the Crystallography Open Database"}, "ground_state": {"method": "r²SCAN", "program": "our DFT code", "energy_above_hull_meV_per_atom": 0, "magnetic_order": "none"}, "notes_on_the_results": {"notes": ["Charges from +1 to −1 were calculated, in a supercell of 76 atoms whose images lie 8.6 Å apart. There, at one mean-value k-point, away from Γ, VASP relaxed twelve defect structures with PBEsol, and then, with r²SCAN, the best at each charge that the defect held. A relaxation stops, often at its first step in the second functional, once it is predicted to gain under 4 meV more in the first or 8 meV in the second, and that gain is counted. One that runs out of steps may have up to 50 meV left. The size correction (after Kumagai and Oba) uses a static permittivity of 5.2 to 5.5 by axis. Of three sites it is on the one that is lowest at a charge of −1, by 0.32 and 0.46 eV in PBEsol. Its other charges were started only there, and on another site its levels may differ. Of the six sites that O has, only three were calculated.", "VASP then ran HSE06 on three of the defect's structures and on the perfect cell, with the atoms held. Those are the states that were stable in r²SCAN or might become so, and the hybrid hasn't tested any other charge. The valence-band top is the perfect cell's highest level, moved by r²SCAN's step from its k-point to the true top, and the gap of 7.8 eV is HSE06's by our DFT code.", "As the Fermi level rises through the gap, the defect's charge goes from +1 to 0, then −1. (+1/0) lies 0.92 eV above the valence-band top and 6.85 eV below the conduction-band bottom. (0/−1) lies 3.03 eV above the valence-band top and 4.74 eV below the conduction-band bottom.", "Counting from the valence-band top, the study from r²SCAN's energies, in the same gap, has (+1/0) at 0.97 eV; (0/−1) at 3.04 eV.", "At a charge of −1, it has 1 S at 1.47 Å, 1 Li at 1.92 Å and 1 Mg at 2.01 Å, where O had 1 S at 1.48 Å, 1 Li at 1.96 Å and 1 Mg at 2.09 Å. At a charge of 0, with one unpaired electron and 76% of the atoms' spin on one N, it has 1 S at 1.55 Å, 1 Li at 2.03 Å and 1 Mg at 2.11 Å, where O had 1 S at 1.48 Å, 1 Li at 1.96 Å and 1 Mg at 2.09 Å. At a charge of +1, with two unpaired electrons and 76% of the atoms' spin on one N, it has 1 S at 1.64 Å and 1 Mg at 2.26 Å, where O had 1 S at 1.48 Å, 1 Li at 1.96 Å and 1 Mg at 2.09 Å (of which 1 Li is now 2.31 Å away).", "At a charge of +1, HSE06 leaves a force of 0.7 eV/Å, net of any in the perfect cell, on an atom, so that state might gain up to some tenths of an eV by relaxing.", "In the study in r²SCAN, the last hole at a charge of +1 is bound hardly more deeply, if at all, than one that traps itself in the perfect crystal, which gains 1.05 eV with its self-interaction avoided. So it may belong or pass to the host, and that charge may not be stable. HSE06 often makes so wide a gap too narrow, by a few tenths of an eV or, in the widest, by over 2 eV, so levels may lie further from one edge or both than is given, and one just inside the true gap may be missed."], "on_the_method": {"known_error": "Only two deep acceptors' levels were checked, which were 0.06 and 0.13 eV deeper than measured."}}, "run_times": {"this_property": ["Our DFT code, r²SCAN single point (76 atoms, 18 k-points): 9 s on 16 vCPUs (AMD EPYC).", "Our DFT code, HSE06 single point (76 atoms, 8 k-points): 5.8 min on 32 vCPUs (Intel Xeon).", "Our DFT code, r²SCAN single point with band energies (76 atoms, 24 k-points, bands at 4 k-points): 12 s on 16 vCPUs (AMD EPYC).", "Our DFT code, r²SCAN DFPT Γ-point phonons, permittivity and Born charges with their ground state (76 atoms, 18 k-points, further k-points of its own for the field's response): 9.7 min on 16 vCPUs (Intel Xeon).", "pydefect, finite-size charge corrections, 13 runs: 2 to 4 s each on 4 vCPUs (AMD EPYC), summing to 31 s.", "Its runs, timed or not, include those on the perfect crystal, and the semilocal search for the defect's structures."]}}